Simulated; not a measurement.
{"material": "PtCoO₂ on AlN(10-10)", "family": "contacts to nitride semiconductors", "design": {"semiconductor": "AlN", "face": "(10-10)", "contact": "PtCoO2"}, "name": "PtCoO₂ on AlN(10-10)", "semiconductor": "AlN", "semiconductor_face": "(10-10)", "contact": "PtCoO2", "contact_structure": "delafossite", "contact_space_group": "R-3m", "spin": "none, so any magnetic order is left out", "terminating_element": null, "segregated_element": null, "method": "Periodic cells of alternating semiconductor and contact, each with two interfaces and its own orientation of the contact, which takes the strain. The learned potential PET-MAD chose each cell's endings and arrangement. Our DFT code then relaxed all but the semiconductor's middle in r²SCAN (PAW, 480 eV). A barrier joins r²SCAN's Fermi level to the bulk's HSE06 band edges through the electrostatic potential in that middle, with spin–orbit coupling in the valence edge. It and the interface energy are means of the cell's two interfaces. The interface energy is against the bulk semiconductor and the strained contact, whose strain energy is the learned potential's, at the chemical potentials given, which are in the middle of any range that is left free, and against the pure element for any added atoms. That with no reservoir has each cell at the potentials that favour it least, of those that the two crystals allow. A relaxation has settled once its forces are under 0.12 eV/Å and the next step promises under 0.03 eV, or once they are under 0.35 eV/Å and two steps have gained under 0.03 eV.", "check_against_measurements": {"summary": "This method failed its comparison with measurements on such contacts. Against published electron barriers of 13 contacts on GaN and AlN, it was 1.16 eV off (root mean square), though studies of n-type and p-type layers differ by more than that among themselves. Within one study, the difference between two contacts was 1.00 eV off, which is worse than the 0.42 eV of predicting none. AlGaN₂, BN, most compounds and interface energies are unchecked. That comparison came before the search was made to favour stoichiometric faces, and a rerun of most of its cases was still worse than predicting none. The calculated gaps of GaN and AlN are 3.15 and 5.61 eV, against a measured 3.43 (Liu et al., MRS Proceedings) and 6.02 (Physical Review B 82, 075208, 2010). So these values are this method's, and aren't known to be a real contact's.", "properties": {}}, "notes": ["every interface is clean and at 0 K; the search lets the outer 3 to 4 Å of each crystal mix, which for a reactive metal can take up most or all of the contact, as that may be only 11 Å thick", "the search is short and can miss the lowest arrangement, and the barriers have no image lowering or band bending", "the k-mesh is shifted to leave out the zone's centre, so states at a band's very edge aren't sampled; a negative barrier means that the Fermi level lies in the band, and its size is rough", "VASP supplied the band edges' small steps from the k-mesh to the true extrema, and the spin–orbit shift", "in choosing the cells, any more or less N than a stoichiometric face has was priced at whichever end of the semiconductor's range of chemical potentials favours it least"], "caution": "Some of these results are doubtful; see the notes after them.", "electron_barrier_eV": 4.21, "hole_barrier_eV": 1.4, "hse06_band_gap_eV": 5.61, "interface_energy_J_per_m2": -1.16, "interface_energy_with_no_reservoir_J_per_m2": 1.35, "values_are": "means over the cells", "cells_without_a_result": 0, "barrier_standard_error_eV": 0.27, "barrier_standard_error_is": "from the 0.27 eV by which such a contact's cells usually scatter", "chemical_potentials_against_the_elements_eV": {"Al": -1.63, "N": -1.63, "Pt": -1.44, "Co": -1.44, "O": -0.72}, "cells": [{"contact_face": "(0001)", "contact_strains_percent": [6.6, -6.6], "area_angstrom2": 61.8, "formula": "Al72Co27N69O55Pt18", "electron_barrier_eV": 4.21, "hole_barrier_eV": 1.4, "interface_energy_J_per_m2": -1.16, "rough_electron_barriers_at_the_semiconductors_upper_and_lower_faces_from_the_field_in_its_middle_eV": [4.27, 4.14], "k_mesh": [4, 4, 1], "largest_force_eV_per_angstrom": 0.071, "relaxation_settled": true, "thickest_mixed_layer_angstrom": 0.6, "contact_atoms": 100, "contact_atoms_over_3.6_angstrom_from_the_semiconductors": 64, "structure_from_the_learned_potential": {"lattice_angstrom": [[6.212, 4.974, 0.0], [-6.212, 4.974, 0.0], [0.386, -2.016, 39.857]], "species": ["O", "O", "O", "O", "O", "O", "O", "O", "O", "Co", "Co", "Co", "Co", "Co", "Co", "Co", "Co", "Co", "O", "O", "O", "O", "O", "O", "O", "O", "O", "N", "Al", "Al", "Al", "Al", "N", "N", "O", "N", "Al", "N", "Al", "N", "N", "Al", "Al", "Al", "Al", "Al", "N", "N", "Al", "N", "N", "N", "N", "N", "N", "Al", "Al", "Al", "Al", "Al", "N", "Al", "N", "Al", "N", "Al", "N", "Al", "N", "Al", "N", "Al", "N", "Al", "N", "Al", "N", "Al", "N", "Al", "N", "Al", "N", "Al", "N", "Al", "N", "Al", "N", "Al", "N", "Al", "N", "Al", "N", "Al", "N", "Al", "N", "Al", "N", "Al", "N", "Al", "N", "Al", "N", "Al", "N", "Al", "N", "Al", "N", "Al", "N", "Al", "N", "Al", "N", "Al", "N", "Al", "N", "Al", "N", "Al", "N", "Al", "N", "Al", "N", "Al", "N", "Al", "N", "Al", "N", "Al", "N", "Al", "Al", "Al", "Al", "N", "N", "N", "N", "N", "N", "N", "N", "Al", "Al", "Al", "Al", "Al", "Al", "Al", "N", "N", "Al", "N", "N", "N", "N", "O", "O", "Al", "Al", "Al", "Al", "O", "O", "O", "O", "O", "O", "O", "Co", "Co", "Co", "Co", "Co", "Co", "Co", "Co", "Co", "O", "O", "O", "O", "O", "O", "O", "O", "O", "Pt", "Pt", "Pt", "Pt", "Pt", "Pt", "Pt", "Pt", "Pt", "O", "O", "O", "O", "O", "O", "O", "O", "O", "Co", "Co", "Co", "Co", "Co", "Co", "Co", "Co", "Co", "O", "O", "O", "O", "O", "O", "O", "O", "O", "Pt", "Pt", "Pt", "Pt", "Pt", "Pt", "Pt", "Pt", "Pt"], "cartesian_positions_angstrom": [[-2.532, 5.098, -14.979], [-1.809, 2.341, -14.958], [0.242, 3.995, -14.953], [0.932, 1.2, -14.947], [1.616, 8.389, -14.922], [2.297, 5.69, -14.926], [3.008, 2.952, -14.925], [5.104, 4.547, -14.908], [-0.491, 6.832, -14.907], [-0.936, 5.252, -14.01], [-3.66, 6.363, -14.004], [-2.94, 3.55, -13.991], [3.935, 5.82, -13.978], [0.515, 9.632, -13.966], [-0.182, 2.469, -13.964], [1.842, 4.137, -13.96], [1.188, 6.868, -13.921], [-1.618, 8.018, -13.904], [-1.347, 3.748, -13.066], [1.443, 2.604, -13.053], [2.822, 6.998, -13.023], [-2.084, 6.453, -12.993], [-4.022, 4.832, -12.976], [0.639, 5.335, -12.944], [3.416, 4.405, -12.928], [-0.547, 0.879, -12.929], [0.025, 8.099, -12.862], [-0.019, 8.286, -11.353], [-3.142, 4.991, -11.292], [-0.048, 0.356, -11.23], [0.025, 4.856, -11.234], [3.111, 4.93, -11.171], [-3.109, 3.228, -10.886], [0.002, 3.091, -10.87], [3.096, 3.173, -10.789], [-1.526, 5.62, -10.41], [1.562, 7.482, -10.361], [1.552, 5.591, -10.356], [-1.543, 7.472, -10.362], [-4.649, 5.647, -10.335], [4.6, 5.605, -10.291], [-1.585, 2.536, -10.232], [1.549, 2.525, -10.204], [-1.552, 4.978, -8.572], [-4.656, 4.985, -8.554], [1.548, 4.993, -8.526], [-1.514, 8.062, -8.548], [1.502, 8.059, -8.54], [4.654, 4.992, -8.51], [-1.565, 3.098, -8.423], [1.573, 3.108, -8.418], [-3.098, 5.575, -7.652], [-0.012, 5.574, -7.639], [0.006, 0.606, -7.631], [3.096, 5.582, -7.621], [3.077, 7.484, -7.624], [-3.078, 7.475, -7.621], [-0.007, 7.465, -7.62], [0.004, 2.512, -7.595], [-0.003, 4.987, -5.837], [0.001, 3.091, -5.801], [-3.104, 4.99, -5.844], [-3.118, 3.091, -5.822], [3.105, 4.988, -5.831], [3.119, 3.086, -5.822], [0.003, 0.015, -5.836], [-0.002, 8.06, -5.826], [-1.553, 2.501, -4.931], [4.659, 5.576, -4.931], [1.553, 7.475, -4.931], [1.553, 5.576, -4.931], [1.553, 2.501, -4.931], [-4.659, 5.576, -4.931], [-1.553, 7.475, -4.931], [-1.553, 5.576, -4.931], [1.553, 4.988, -3.138], [1.553, 3.089, -3.138], [-1.553, 4.988, -3.138], [-1.553, 3.089, -3.138], [4.659, 4.988, -3.138], [-1.553, 8.062, -3.138], [-4.659, 4.988, -3.138], [1.553, 8.062, -3.138], [0.0, 2.501, -2.242], [0.0, 0.602, -2.242], [-3.106, 2.501, -2.242], [3.106, 5.576, -2.242], [3.106, 2.501, -2.242], [-3.106, 5.576, -2.242], [0.0, 7.475, -2.242], [0.0, 5.576, -2.242], [3.106, 4.988, -0.448], [3.106, 3.089, -0.448], [0.0, 4.988, -0.448], [0.0, 3.089, -0.448], [0.0, 0.014, -0.448], [0.0, 8.062, -0.448], [-3.106, 4.988, -0.448], [-3.106, 3.089, -0.448], [1.553, 2.501, 0.448], [-4.659, 5.576, 0.448], [-1.553, 2.501, 0.448], [4.659, 5.576, 0.448], [-1.553, 7.475, 0.448], [-1.553, 5.576, 0.448], [1.553, 7.475, 0.448], [1.553, 5.576, 0.448], [4.659, 4.988, 2.242], [-1.553, 8.062, 2.242], [1.553, 4.988, 2.242], [1.553, 3.089, 2.242], [-4.659, 4.988, 2.242], [1.553, 8.062, 2.242], [-1.553, 4.988, 2.242], [-1.553, 3.089, 2.242], [3.106, 2.501, 3.138], [-3.106, 5.576, 3.138], [0.0, 2.501, 3.138], [0.0, 0.602, 3.138], [0.0, 7.475, 3.138], [0.0, 5.576, 3.138], [-3.106, 2.501, 3.138], [3.106, 5.576, 3.138], [0.0, 0.014, 4.931], [0.0, 8.062, 4.931], [3.106, 4.988, 4.931], [3.106, 3.089, 4.931], [-3.106, 4.988, 4.931], [-3.106, 3.089, 4.931], [0.0, 4.988, 4.931], [0.0, 3.089, 4.931], [-1.548, 7.481, 5.844], [-1.559, 5.579, 5.815], [1.551, 2.504, 5.834], [-4.655, 5.575, 5.815], [1.554, 7.475, 5.844], [1.547, 5.579, 5.809], [-1.556, 2.497, 5.837], [4.666, 5.573, 5.818], [-4.644, 4.984, 7.607], [-1.567, 4.987, 7.606], [1.537, 5.006, 7.611], [4.68, 5.001, 7.631], [1.542, 3.101, 7.625], [-1.563, 3.087, 7.631], [-1.537, 8.073, 7.648], [1.561, 8.063, 7.651], [3.103, 5.584, 8.432], [-0.035, 5.594, 8.464], [0.049, 0.602, 8.492], [-3.11, 5.592, 8.496], [-3.11, 7.492, 8.514], [-0.009, 2.499, 8.529], [3.108, 7.467, 8.572], [0.014, 7.482, 8.575], [3.103, 4.995, 10.257], [-0.018, 5.045, 10.27], [-3.116, 5.048, 10.293], [-0.05, 3.158, 10.315], [3.09, 3.099, 10.312], [0.04, 9.963, 10.325], [-3.083, 3.184, 10.387], [0.032, 8.086, 10.423], [4.675, 5.607, 10.845], [1.552, 5.664, 10.872], [-1.582, 5.713, 10.958], [-4.635, 5.78, 11.025], [-1.528, 2.382, 11.182], [1.509, 2.679, 11.191], [-1.596, 7.529, 11.247], [1.596, 7.422, 11.321], [1.219, 3.418, 12.861], [-2.313, 7.485, 12.964], [2.321, 8.105, 12.993], [-1.106, 2.164, 12.995], [0.319, 6.471, 13.053], [-0.325, 9.235, 13.09], [3.113, 5.318, 13.078], [2.707, 3.762, 13.948], [4.713, 5.498, 13.996], [-0.15, 4.89, 14.004], [1.965, 6.544, 14.024], [0.588, 2.097, 14.028], [-0.752, 7.687, 14.036], [-2.174, 3.345, 14.044], [-4.953, 4.432, 14.062], [-2.838, 5.946, 14.078], [2.222, 2.205, 14.916], [1.542, 4.956, 14.922], [-1.206, 6.087, 14.942], [-0.57, 3.4, 14.969], [3.577, 6.728, 14.969], [4.283, 3.954, 14.974], [-3.316, 4.491, 15.01], [0.128, 0.636, 15.011], [0.846, 7.807, 15.005], [-3.318, 4.491, 17.004], [-1.213, 6.106, 16.968], [2.229, 2.239, 16.951], [-0.559, 3.382, 16.976], [0.825, 7.807, 16.988], [4.274, 3.94, 16.966], [1.547, 4.987, 16.944], [0.124, 0.635, 16.994], [3.569, 6.713, 16.969], [-3.313, 4.49, 18.996], [-1.235, 6.146, 18.971], [2.216, 2.274, 18.964], [-0.55, 3.383, 18.976], [0.828, 7.802, 18.984], [4.283, 3.932, 18.973], [1.525, 5.036, 18.959], [0.139, 0.62, 18.99], [3.586, 6.698, 18.972], [2.453, 7.923, 19.951], [-1.684, 4.613, 19.951], [-4.447, 5.72, 19.953], [-0.998, 1.847, 19.944], [0.385, 6.265, 19.948], [-2.376, 7.374, 19.946], [1.076, 3.507, 19.942], [-0.307, 9.029, 19.952], [3.145, 5.16, 19.94], [2.012, 6.386, 20.92], [-2.131, 3.075, 20.907], [-4.889, 4.182, 20.92], [4.77, 5.284, 20.912], [-0.062, 4.733, 20.926], [-2.823, 5.845, 20.925], [0.628, 1.977, 20.915], [-0.751, 7.495, 20.926], [2.698, 3.631, 20.919], [-2.83, 5.882, 22.928], [-0.738, 7.501, 22.936], [2.68, 3.665, 22.924], [-0.1, 4.781, 22.938], [-4.877, 4.168, 22.918], [4.784, 5.279, 22.911], [2.009, 6.378, 22.928], [0.632, 1.977, 22.915], [-2.13, 3.071, 22.902]]}, "structure_relaxed_in_r2scan": {"lattice_angstrom": [[6.212, 4.974, 0.0], [-6.212, 4.974, 0.0], [0.38, -1.961, 39.886]], "species": ["O", "O", "O", "O", "O", "O", "O", "O", "O", "Co", "Co", "Co", "Co", "Co", "Co", "Co", "Co", "Co", "O", "O", "O", "O", "O", "O", "O", "O", "O", "N", "Al", "Al", "Al", "Al", "N", "N", "O", "N", "Al", "N", "Al", "N", "N", "Al", "Al", "Al", "Al", "Al", "N", "N", "Al", "N", "N", "N", "N", "N", "N", "Al", "Al", "Al", "Al", "Al", "N", "Al", "N", "Al", "N", "Al", "N", "Al", "N", "Al", "N", "Al", "N", "Al", "N", "Al", "N", "Al", "N", "Al", "N", "Al", "N", "Al", "N", "Al", "N", "Al", "N", "Al", "N", "Al", "N", "Al", "N", "Al", "N", "Al", "N", "Al", "N", "Al", "N", "Al", "N", "Al", "N", "Al", "N", "Al", "N", "Al", "N", "Al", "N", "Al", "N", "Al", "N", "Al", "N", "Al", "N", "Al", "N", "Al", "N", "Al", "N", "Al", "N", "Al", "N", "Al", "N", "Al", "N", "Al", "N", "Al", "Al", "Al", "Al", "N", "N", "N", "N", "N", "N", "N", "N", "Al", "Al", "Al", "Al", "Al", "Al", "Al", "N", "N", "Al", "N", "N", "N", "N", "O", "O", "Al", "Al", "Al", "Al", "O", "O", "O", "O", "O", "O", "O", "Co", "Co", "Co", "Co", "Co", "Co", "Co", "Co", "Co", "O", "O", "O", "O", "O", "O", "O", "O", "O", "Pt", "Pt", "Pt", "Pt", "Pt", "Pt", "Pt", "Pt", "Pt", "O", "O", "O", "O", "O", "O", "O", "O", "O", "Co", "Co", "Co", "Co", "Co", "Co", "Co", "Co", "Co", "O", "O", "O", "O", "O", "O", "O", "O", "O", "Pt", "Pt", "Pt", "Pt", "Pt", "Pt", "Pt", "Pt", "Pt"], "cartesian_positions_angstrom": [[-2.529, 5.077, -14.996], [-1.812, 2.322, -14.976], [0.244, 3.97, -14.973], [0.93, 1.186, -14.966], [1.608, 8.375, -14.936], [2.295, 5.671, -14.948], [3.008, 2.929, -14.948], [5.101, 4.526, -14.916], [-0.488, 6.813, -14.923], [-0.936, 5.23, -14.024], [-3.659, 6.344, -14.023], [-2.941, 3.53, -14.004], [3.932, 5.804, -13.993], [0.515, 9.621, -13.968], [-0.181, 2.45, -13.978], [1.843, 4.117, -13.973], [1.183, 6.855, -13.934], [-1.617, 7.996, -13.916], [-1.356, 3.726, -13.078], [1.441, 2.58, -13.068], [2.815, 6.981, -13.037], [-2.08, 6.434, -13.014], [-4.01, 4.813, -12.986], [0.631, 5.324, -12.955], [3.419, 4.389, -12.942], [-0.542, 0.866, -12.932], [0.023, 8.086, -12.863], [-0.023, 8.279, -11.35], [-3.143, 4.993, -11.29], [-0.046, 0.324, -11.231], [0.027, 4.881, -11.227], [3.115, 4.914, -11.175], [-3.105, 3.227, -10.893], [0.01, 3.113, -10.878], [3.096, 3.162, -10.795], [-1.53, 5.619, -10.407], [1.565, 7.48, -10.354], [1.563, 5.593, -10.36], [-1.546, 7.468, -10.349], [-4.653, 5.645, -10.339], [4.605, 5.603, -10.3], [-1.575, 2.532, -10.242], [1.548, 2.521, -10.204], [-1.551, 4.986, -8.565], [-4.657, 4.992, -8.548], [1.55, 4.994, -8.523], [-1.513, 8.066, -8.546], [1.506, 8.066, -8.541], [4.656, 4.995, -8.51], [-1.563, 3.103, -8.433], [1.571, 3.108, -8.423], [-3.1, 5.579, -7.65], [-0.007, 5.58, -7.639], [0.005, 0.61, -7.632], [3.1, 5.584, -7.624], [3.081, 7.485, -7.623], [-3.08, 7.479, -7.615], [-0.004, 7.471, -7.616], [0.002, 2.514, -7.593], [-0.002, 4.988, -5.835], [-0.0, 3.093, -5.804], [-3.104, 4.99, -5.841], [-3.117, 3.092, -5.826], [3.104, 4.99, -5.829], [3.118, 3.09, -5.824], [0.002, 0.016, -5.833], [-0.001, 8.063, -5.827], [-1.553, 2.501, -4.931], [4.659, 5.576, -4.931], [1.553, 7.475, -4.931], [1.553, 5.576, -4.931], [1.553, 2.501, -4.931], [-4.659, 5.576, -4.931], [-1.553, 7.475, -4.931], [-1.553, 5.576, -4.931], [1.553, 4.988, -3.138], [1.553, 3.089, -3.138], [-1.553, 4.988, -3.138], [-1.553, 3.089, -3.138], [4.659, 4.988, -3.138], [-1.553, 8.062, -3.138], [-4.659, 4.988, -3.138], [1.553, 8.062, -3.138], [0.0, 2.501, -2.242], [0.0, 0.602, -2.242], [-3.106, 2.501, -2.242], [3.106, 5.576, -2.242], [3.106, 2.501, -2.242], [-3.106, 5.576, -2.242], [0.0, 7.475, -2.242], [0.0, 5.576, -2.242], [3.106, 4.988, -0.448], [3.106, 3.089, -0.448], [0.0, 4.988, -0.448], [0.0, 3.089, -0.448], [0.0, 0.014, -0.448], [0.0, 8.062, -0.448], [-3.106, 4.988, -0.448], [-3.106, 3.089, -0.448], [1.553, 2.501, 0.448], [-4.659, 5.576, 0.448], [-1.553, 2.501, 0.448], [4.659, 5.576, 0.448], [-1.553, 7.475, 0.448], [-1.553, 5.576, 0.448], [1.553, 7.475, 0.448], [1.553, 5.576, 0.448], [4.659, 4.988, 2.242], [-1.553, 8.062, 2.242], [1.553, 4.988, 2.242], [1.553, 3.089, 2.242], [-4.659, 4.988, 2.242], [1.553, 8.062, 2.242], [-1.553, 4.988, 2.242], [-1.553, 3.089, 2.242], [3.106, 2.501, 3.138], [-3.106, 5.576, 3.138], [0.0, 2.501, 3.138], [0.0, 0.602, 3.138], [0.0, 7.475, 3.138], [0.0, 5.576, 3.138], [-3.106, 2.501, 3.138], [3.106, 5.576, 3.138], [0.0, 0.014, 4.931], [0.0, 8.062, 4.931], [3.106, 4.988, 4.931], [3.106, 3.089, 4.931], [-3.106, 4.988, 4.931], [-3.106, 3.089, 4.931], [0.0, 4.988, 4.931], [0.0, 3.089, 4.931], [-1.549, 7.48, 5.841], [-1.557, 5.58, 5.818], [1.551, 2.503, 5.831], [-4.656, 5.577, 5.818], [1.553, 7.474, 5.84], [1.55, 5.578, 5.815], [-1.556, 2.496, 5.833], [4.664, 5.573, 5.824], [-4.649, 4.983, 7.602], [-1.564, 4.986, 7.602], [1.539, 4.998, 7.609], [4.675, 4.994, 7.627], [1.544, 3.095, 7.628], [-1.561, 3.086, 7.629], [-1.543, 8.067, 7.648], [1.556, 8.063, 7.647], [3.101, 5.584, 8.451], [-0.025, 5.588, 8.472], [0.036, 0.596, 8.499], [-3.11, 5.58, 8.496], [-3.112, 7.477, 8.514], [-0.01, 2.495, 8.523], [3.106, 7.474, 8.561], [0.012, 7.478, 8.566], [3.103, 4.962, 10.269], [-0.024, 5.02, 10.265], [-3.115, 5.027, 10.287], [-0.046, 3.141, 10.318], [3.086, 3.078, 10.324], [0.046, 9.941, 10.317], [-3.087, 3.162, 10.382], [0.025, 8.066, 10.42], [4.676, 5.607, 10.838], [1.553, 5.651, 10.89], [-1.577, 5.688, 10.946], [-4.637, 5.75, 11.005], [-1.531, 2.396, 11.189], [1.505, 2.631, 11.206], [-1.596, 7.487, 11.248], [1.591, 7.428, 11.331], [1.219, 3.417, 12.858], [-2.308, 7.466, 12.964], [2.319, 8.082, 12.988], [-1.107, 2.135, 12.989], [0.334, 6.457, 13.045], [-0.326, 9.225, 13.084], [3.121, 5.308, 13.083], [2.706, 3.754, 13.951], [4.719, 5.486, 14.001], [-0.159, 4.882, 13.984], [1.963, 6.534, 14.031], [0.614, 2.08, 14.023], [-0.746, 7.673, 14.035], [-2.178, 3.332, 14.023], [-4.95, 4.429, 14.043], [-2.838, 5.924, 14.069], [2.229, 2.202, 14.926], [1.553, 4.945, 14.94], [-1.202, 6.079, 14.949], [-0.592, 3.416, 14.967], [3.582, 6.703, 14.986], [4.289, 3.943, 14.981], [-3.316, 4.482, 14.996], [0.142, 0.629, 15.005], [0.848, 7.792, 15.016], [-3.315, 4.487, 16.987], [-1.211, 6.106, 16.962], [2.226, 2.247, 16.947], [-0.57, 3.397, 16.962], [0.828, 7.8, 16.99], [4.28, 3.938, 16.969], [1.551, 4.991, 16.946], [0.135, 0.626, 16.987], [3.58, 6.702, 16.972], [-3.314, 4.494, 18.99], [-1.238, 6.152, 18.977], [2.213, 2.282, 18.967], [-0.552, 3.389, 18.976], [0.825, 7.806, 18.994], [4.281, 3.936, 18.98], [1.521, 5.043, 18.969], [0.137, 0.623, 18.99], [3.586, 6.702, 18.98], [2.454, 7.932, 19.958], [-1.684, 4.62, 19.956], [-4.447, 5.727, 19.956], [-0.997, 1.856, 19.951], [0.384, 6.274, 19.959], [-2.377, 7.383, 19.955], [1.074, 3.515, 19.949], [-0.308, 9.038, 19.961], [3.144, 5.17, 19.951], [2.011, 6.399, 20.934], [-2.13, 3.087, 20.917], [-4.889, 4.195, 20.931], [4.77, 5.297, 20.923], [-0.063, 4.744, 20.937], [-2.823, 5.854, 20.932], [0.63, 1.987, 20.922], [-0.753, 7.506, 20.943], [2.697, 3.64, 20.93], [-2.83, 5.899, 22.938], [-0.738, 7.52, 22.956], [2.68, 3.682, 22.939], [-0.101, 4.799, 22.953], [-4.886, 4.196, 22.931], [4.775, 5.309, 22.924], [2.002, 6.405, 22.945], [0.631, 1.996, 22.926], [-2.131, 3.094, 22.915]]}}], "notes_on_the_results": {"notes": ["a negative interface energy may mean that the two crystals gain by reacting, or may come from where a free chemical potential was put in its range. The barrier is that of the arrangements found, and another search could give a different one", "the search could add or remove atoms at the chemical potentials given, as if from a reservoir, and the interface energy includes what that gained; had the two crystals been their only source, with pure elements left over, the same cells would give 1.35 J/m², or less if those elements reacted in turn"]}, "run_times": ["structure search with the learned potential PET-MAD (241 atoms): 1,534 s on 16 vCPUs (AMD EPYC).", "r²SCAN relaxation in our DFT code (241 atoms): 348 s on 16 vCPUs (Intel Xeon).", "r²SCAN single point in our DFT code (241 atoms): 5,061 s on 16 vCPUs (Intel Xeon)."]}